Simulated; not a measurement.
{"formula": "SrMg4In8", "space_group": "I4/mmm", "property": "relaxed structure and formation energy", "method": {"name": "r²SCAN", "program": "dft", "known_error": "On alloys and other crystals with few anions or none in our tests, it missed measured formation enthalpies by 0.05 eV per atom and volumes by 1.5% on average. Its competing phases and elements may have used any of our builds. Put on one zero, their energies agreed within 0.13 meV per atom in nine of ten, but about one magnetic run in fifty ended in another state."}, "notes": ["A learned potential took the relaxation's first steps, and DFT finished it. No distortion of lower symmetry was looked for, except any that an order of spins or orbitals brings, so the crystal may be unstable against one.", "The hull is built from a list of measured and predicted phases of these elements, in the same method. Most of those were relaxed by a learned potential and then loosely by DFT, which in a few left the potential's cell as it was.", "The states at the Fermi level are averaged over about 0.1 eV.", "A label such as In1 counts that element's sites, in the structure's order.", "The formation energy is relative to fcc Sr (ferromagnetic in r²SCAN, unlike the real metal; the moments lower that metal by about 8 meV per Sr atom), hcp Mg and tetragonal In.", "Our list of phases has no other structure of this formula, so none was compared."], "values": {"formation_energy_eV_per_atom": -0.214, "energy_above_hull_meV_per_atom": 26, "cohesive_energy_eV_per_atom": 2.35, "band_gap_eV": 0.0, "states_at_fermi_level_per_eV_per_atom": 0.38, "unenhanced_sommerfeld_coefficient_mJ_per_K2_per_mol_of_atoms": 0.89, "density_g_per_cm3": 5.59, "volume_Å3_per_atom": 25.23, "magnetic_order": "none", "dimensions_of_bonding": 3, "is_polar": false, "nearest_neighbours_Å": {"Mg–In": 3.02, "In–In": 3.14, "Sr–In": 3.55}, "neighbours": {"Sr": "12 In (4 at 3.55 and 8 at 3.86 Å) and 8 Mg at 3.94 Å", "Mg": "8 In (4 at 3.02 and 4 at 3.16 Å), 2 Mg at 3.13 Å and 2 Sr at 3.94 Å [icosahedron]", "In1": "5 In (1 at 3.14, 2 at 3.27 and 2 at 3.38 Å), 4 Mg at 3.16 Å and 1 Sr at 3.55 Å", "In2": "4 Mg at 3.02 Å, 6 In (2 at 3.19, 2 at 3.27 and 2 at 3.38 Å) and 2 Sr at 3.86 Å [distorted icosahedron]"}, "lowest_mixture_of_other_formulas": [{"formula": "Mg3In4", "space_group": "Cmmm", "share_of_atoms": 0.615, "formation_energy_eV_per_atom": -0.123, "structure_is_by_analogy": true}, {"formula": "SrMgIn3", "space_group": "I-4m2", "share_of_atoms": 0.22, "formation_energy_eV_per_atom": -0.444, "structure_is_from": "the Materials Project"}, {"formula": "SrIn4", "space_group": "I4/mmm", "share_of_atoms": 0.165, "formation_energy_eV_per_atom": -0.407, "structure_is_from": "the Materials Project"}], "energy_above_that_mixture_meV_per_atom": 26}, "structure": {"cell": {"a": 10.243, "c": 6.253}, "sites": [["Sr", "2a", 0, 0, 0], ["Mg", "8f", 0.25, 0.25, 0.25], ["In", "8i", 0.3465, 0, 0], ["In", "8j", 0.2796, 0.5, 0]], "relaxed_in": "r²SCAN", "before_relaxation": {"source": "a calculated one from the Alexandria database", "space_group": "I4/mmm", "cell": {"a": 10.351, "c": 6.282}, "sites": [["Sr", "2a", 0, 0, 0], ["Mg", "8f", 0.25, 0.25, 0.25], ["In", "8i", 0.347, 0, 0], ["In", "8j", 0.2814, 0.5, 0]]}}, "notes_on_the_results": {"notes": ["The relaxed crystal is itself among the listed phases, one from Alexandria.", "No moments survive from a start with parallel spins."]}, "run_times": {"relaxation_and_ground_state": ["The learned potential PET-MAD, first guess at the structure, which DFT may not use (13 atoms): 12 s on 4 vCPUs (Intel Xeon).", "r²SCAN single point, 4 runs (13 atoms): from 9 s (96 k-points, light settings) to 20 s (256 k-points) on 4 vCPUs (AMD EPYC), summing to 59 s.", "r²SCAN relaxation (13 atoms, 160 k-points, 5 steps): 11 s on 16 vCPUs (AMD EPYC).", "r²SCAN single point with band energies (13 atoms, 160 k-points, bands at 84 k-points): 15 s on 16 vCPUs (AMD EPYC).", "Together these used 12 vCPU-minutes."]}}